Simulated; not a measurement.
{"step": "CH3OH* → CH3* + OH*", "face": "Ni(111)", "about": "Part of a network of reactions for the thermal atomic layer deposition of Ni on itself. The slab was cut from the crystal at rev-vdW-DF2's lattice (a = 3.497 Å), and is 6.1 Å thick, with its lowest 50% of atoms held. It's a magnet in rev-vdW-DF2, with up to 0.7 μB on an atom, and the learned potentials that proposed its structures take no spin. In rev-vdW-DF2's tests of this slab with Cl, CO and an adatom, a finer k-mesh than the energies' moved an energy of adsorption by up to 0.01 eV (0.8%), a wider cell (where the site was the same) by 0.007 eV (0.4%), and more held layers by 0.01 eV (0.6%), where the percentages are of those energies' mean size. r²SCAN+rVV10 makes the clean slab a stronger magnet than rev-vdW-DF2 does (0.81 μB an atom against 0.65), and can stand apart on it: counted from CH₄ and H₂, it puts a C atom 0.48 eV higher, against at most 0.13 on the pure metals without spin.", "method": "Plane-wave PAW DFT in our DFT code. rev-vdW-DF2 made the structures and vibrations, from starts that learned potentials proposed, and r²SCAN+rVV10, optB88-vdW and RPBE are single points on those structures. optB88-vdW is close kin to rev-vdW-DF2, so their agreement shows little, and RPBE has no dispersion, so it binds large fragments too weakly. A star marks what is adsorbed. Each fragment is alone in its cell on a clean face, where a film that grows is crowded and rough. Energies are electronic, with no zero-point energy unless they say so. The slab is Ni64, with its lowest 32 atoms held, in a cell of 0.85 nm² by 22.5 Å, with a dipole correction. Its k-mesh is 2×2 shifted for structures and 3×3 shifted for energies, which are extrapolated from a Gaussian smearing of 0.2 eV. Each energy had a search for lower electronic states. rev-vdW-DF2's also tested for a magnet, and the other methods have spin only where it found one. Wavenumbers are with the slab held still, so by the reduced mass the stretch of a bond to one of its atoms is too low, by up to about half where that atom is much the lighter. Reactants and products are each at their lowest found, and apart, from runs that aren't among those timed here. Free molecules and solids were relaxed in rev-vdW-DF2 too, in cells and meshes of their own, and each method has one cutoff for them and the slab. Atoms count as bonded within 1.22 times the sum of their covalent radii plus 0.1 Å, and hollows of different stacking aren't told apart.", "search": "The learned potential PET-MAD began 36 scans and 80 guesses with the bonds half made, and refined the lowest, which it also tried at 24 other places. Another learned potential climbed from 32 copies of the lowest tops. DFT tried 2 of the lowest paths, and a lower one may exist. Moves between sites and conformers are taken to be faster than the step. One calculator jumped between all these structures, which is the likely cause of any warning on its trajectory's energy.", "known_errors": ["Against 15 barriers of small molecules on Ru, Rh, Ir and NiAl, derived from measurements (three are those of functionals that match molecular beams, one of them RPBE), the mean absolute error was 0.41 eV (46% of the mean size) in rev-vdW-DF2, 0.50 (55%) in r²SCAN+rVV10, 0.35 (39%) in optB88-vdW and 0.16 (18%) in RPBE. On average rev-vdW-DF2 put the 7 from the gas 0.56 eV (77%) too low, the 5 splittings on the surface 0.29 eV (31%) too low and the 3 recombinations 0.28 eV (22%) too high. In rev-vdW-DF2, 29 differences between them of over 0.2 eV (0.87 on average) were 58% off, and 86% had the right sign. So rev-vdW-DF2 missed our pass mark (0.2 eV and 25%, with differences under 50% off and 85% right in sign). RPBE met it. Trends between faces are barely tested. No measured case had a halogen, a precursor or a large ligand, or was on Mo or a silicide.", "A random 162 steps were searched again on PET-MAD alone, about three times as hard and from another seed. In rev-vdW-DF2 its top was over 0.1 eV lower (about 14% of a typical barrier) in 24, and that much higher in 11. Only 10 of the lower ones were converged saddles that lead to the products, and those were at most 0.5 eV lower.", "As a test of the program alone, VASP made r²SCAN+rVV10 single points on the same structures for 1099 steps of smaller fragments without spin. Its barriers differed from our DFT code's by a mean 0.004 eV (0.6% of their mean size), and by at most 0.03."], "outcome": "The top is a saddle that was converged on DFT's forces, with a negative curvature along its mode. DFT relaxations from its two sides gave the structures before and after it. Those could stop at 0.05 eV/Å, so either may be a shelf and no true minimum.", "top_above_the_reactants_eV": {"rev-vdW-DF2": 1.63, "r²SCAN+rVV10": 1.74, "optB88-vdW": 1.64, "RPBE": 1.83, "range": "0.20 eV, 12% of their mean size (0.11 eV without RPBE)"}, "top_above_the_free_molecule_eV": {"rev-vdW-DF2": 1.06, "r²SCAN+rVV10": 0.99, "optB88-vdW": 1.01, "RPBE": 1.83, "range": "0.84 eV, 69% of their mean size (0.07 eV without RPBE)", "signs": "agree"}, "reaction_energy_eV": {"rev-vdW-DF2": -0.69, "r²SCAN+rVV10": -1.07, "optB88-vdW": -0.6, "RPBE": -0.25, "range": "0.82 eV, 126% of their mean size (0.47 eV without RPBE)", "signs": "agree"}, "rates": {"about": "By transition-state theory, at kT/h over the highest in free energy of the top and the two sides, with no tunnelling, diffusion or count of equivalent paths. Where two fragments meet, a constant is per site, and is to be multiplied by both coverages. The adsorbate's atoms vibrate harmonically on a rigid slab, with imaginary modes and those under 50 cm⁻¹ raised to that, which understates the entropy of what is loosely bound.", "°C": [200, 300, 400], "forward": {"rev-vdW-DF2_zero_point_change_to_the_top_eV": -0.14, "rev-vdW-DF2_prefactor_over_the_top_at_300_°C_per_s": "2.8e+12", "log10_rate_constant_per_s": {"rev-vdW-DF2": [-3.6, -0.7, 1.3], "r²SCAN+rVV10": [-4.7, -1.7, 0.5], "optB88-vdW": [-3.6, -0.7, 1.3], "RPBE": [-5.7, -2.5, -0.2], "range": [2.1, 1.8, 1.5], "range_without_RPBE": [1.1, 1.0, 0.8]}}, "backward": {"rev-vdW-DF2_zero_point_change_to_the_top_eV": 0.03, "rev-vdW-DF2_prefactor_over_the_top_at_300_°C_per_s": "7.9e+13", "log10_rate_constant_per_s": {"rev-vdW-DF2": [-11.2, -6.8, -3.6], "r²SCAN+rVV10": [-16.3, -11.0, -7.3], "optB88-vdW": [-10.2, -6.0, -3.0], "RPBE": [-8.6, -4.6, -1.8], "range": [7.7, 6.4, 5.5], "range_without_RPBE": [6.1, 5.0, 4.3]}}, "from_the_gas": {"about": "Of an ideal gas that is trapped at every collision, and then either leaves or takes this step, on 15 sites a nm².", "collisions_per_site_and_s_at_10_Pa": [14000.0, 13000.0, 12000.0], "log10_chance_per_collision": {"rev-vdW-DF2": [-14.0, -12.0, -10.6], "r²SCAN+rVV10": [-13.3, -11.5, -10.1], "optB88-vdW": [-13.5, -11.6, -10.2], "RPBE": [-22.3, -18.8, -16.4], "range": [9.0, 7.3, 6.3], "range_without_RPBE": [0.7, 0.5, 0.5]}}}, "in_rev-vdW-DF2": {"apart": {"CH3OH*": "O to 1 Ni", "CH3*": "C to 3 Ni", "OH*": "O to 3 Ni"}, "along_the_path": {"before": {"eV_against_the_top_on_the_structures_mesh": -1.64, "parting_C1–O5_Å": 1.45, "bonded": "O to 1 Ni"}, "top": {"eV_against_the_top_on_the_structures_mesh": 0.0, "parting_C1–O5_Å": 1.95, "bonded": "O to 2 Ni"}, "after": {"eV_against_the_top_on_the_structures_mesh": -1.96, "parting_C1–O5_Å": 2.92, "bonded": "C to 2 Ni; O to 3 Ni"}}, "at_the_top": {"bonds_to_the_slab_Å": {"O5–Ni(s)": [2.0, 2.01]}, "own_bonds_Å": {"C1–H2": 1.1, "C1–H3": 1.09, "C1–H4": 1.09, "O5–H6": 0.99}, "bader_charge_e": -0.21, "bader_charges_e": {"C1": 0.01, "H2": 0.07, "H3": 0.08, "H4": 0.06, "O5": -0.96, "H6": 0.53}, "work_function_eV": {"clean": 5.33, "with_it": 4.48}, "d_band_centre_of_the_bonded_atoms_when_clean_eV": -1.46, "moment_of_the_cell_μB": {"clean": 41.45, "with_it": 41.21}, "largest_move_of_a_slab_atom_Å": 0.27, "wavenumbers_cm-1": "506i 85 100 136 169 185 334 588 644 785 861 1085 1353 1364 2934 3085 3160 3382", "structure_Å": "C1 0.00 0.00 2.63; H2 0.54 0.86 2.20; H3 0.61 -0.88 2.82; H4 -0.72 0.28 3.40; O5 -1.39 -1.00 1.68; H6 -2.21 -0.54 1.99; Ni(s) -1.72 -2.14 0.06; Ni(s) -0.45 0.05 0.27"}}, "notes": ["No barrier was sought between the gas and its adsorbed state."], "run_times": ["a search for a fragment's poses with the learned potential PET-MAD (70 atoms): 175 s on 16 vCPUs (Intel Xeon).", "a search for a step's saddles with the learned potential PET-MAD (70 atoms): 4,158 s on 16 vCPUs (Intel Xeon).", "rev-vdW-DF2 search for a saddle and its ends in our DFT code, with the learned potential PET-MAD choosing the steps, 2 runs (70 atoms): 1,732 to 1,902 s each on 16 vCPUs (Intel Xeon).", "rev-vdW-DF2 relaxation of a slab in our DFT code (64 atoms): 78 s on 16 vCPUs (AMD EPYC).", "rev-vdW-DF2 single point on a slab in our DFT code, with a search for lower electronic states, 3 runs (64 to 70 atoms): 145 to 177 s each on 16 vCPUs (AMD EPYC, Intel Xeon).", "r²SCAN+rVV10 single point on a slab in our DFT code, with a search for lower electronic states, 2 runs (64 to 70 atoms): 431 to 550 s each on 16 vCPUs (AMD EPYC, Intel Xeon).", "optB88-vdW single point on a slab in our DFT code, with a search for lower electronic states, 2 runs (64 to 70 atoms): 134 to 158 s each on 16 vCPUs (AMD EPYC).", "RPBE single point on a slab in our DFT code, with a search for lower electronic states, 2 runs (64 to 70 atoms): 255 to 316 s each on 16 vCPUs (Intel Xeon).", "searches for saddles and their ends with a learned potential, and not DFT (70 atoms): 20 s on one shared H100.", "rev-vdW-DF2 force constants of an adsorbate by finite differences in our DFT code (70 atoms): 749 s on 16 vCPUs (AMD EPYC)."]}